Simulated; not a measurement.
{"property": "core-level binding energies and their shifts (XPS)", "surface": "bare Ru(0001)", "species": "AlMeCl2 (dichloro(methyl)aluminium), adsorbed whole. Its Al is bonded to 3 Ru of the surface; 2 of its Cl are each bonded to 1 Ru of the surface.", "structure_from": "r²SCAN+rVV10 in our DFT code relaxed it, after a search with a learned potential. It's the lowest structure found in which the adsorbate stays whole, but the search also met a lower product of a reaction. In that functional it lies at -2.56 eV from the clean slab and the free adsorbate.", "series": ["Core levels after adsorption of the methylaluminium chlorides on bare Ru(0001), changing the number of Cl", "Core levels after adsorption of compounds of Al on bare Ru(0001), changing the ligands", "Core levels after adsorption of AlMeCl2 on the close-packed faces of bare metals, changing the metal", "Core levels after adsorption of AlMeCl2 on the metals, nitrides and oxides that meet in selective deposition, changing the surface", "Core levels after adsorption of AlMeCl2 on Ru(0001), changing how the surface is ended"], "slab": "The slab was cut from the bulk crystal, with 4 atomic layers. The lowest 2 are held at the bulk's places. Here its cell has 64 Ru, Al, C, 3 H and 2 Cl in all, on 1.01 nm², which makes 0.99 of the added species per nm².", "definition": "A binding energy is the energy that takes one electron out of that atom's core shell, with the other electrons relaxed and the nuclei held, as in the main line of an X-ray photoelectron spectrum (XPS). It counts from the Fermi level. For a shift from a gas, the clean face's work function is added. A shift is this line less the other, so that a positive one is a higher binding energy. Its initial-state part is the change in the depth of the shell's Kohn–Sham level without a hole, and its final-state part is the rest, which is negative where the hole is better screened. Satellites, multiplets and vibrations are left out.", "method": "Plane-wave PAW DFT in VASP 6.6.1, in r²SCAN, RPBE and PBEsol, all on that one structure, with a cutoff of 450 eV, real-space projectors, Gaussian smearing of 0.15 eV, a shifted 3×3 mesh, and the Coulomb kernel cut off across the vacuum. The PAW files are Ru, Al_GW, C, H and Cl_GW. Each energy is the difference of two self-consistent total energies, with and without the hole (ΔSCF). The hole is spherical and has no spin, and the rest of the core is frozen. The runs have no spin. The electron goes to the Fermi level. Our own classical correction, for a charge and its mirror image with the calculated dipole, takes out the repulsion of the hole's periodic images. Charges are Bader's, from critic2, and count the hole's own. They're only a rough guide to a shift, since a hole makes its atom's basin swell, and the border between two atoms of one element moves easily. So a species' gain of Bader electrons overstates what the hole draws from the slab, most of all where its atom is bonded to the surface. A bond here is a distance within about 0.4 Å of the sum of two covalent radii.", "scale": "The calculation gives only differences, so each functional is made to match one measured line of each element, which no shift depends on: Al 2p3/2 at 72.7 eV from the Fermi level in aluminium (as given by Preobrajenski et al., 2021); Cl 2p3/2 at 207.39 eV in HCl gas (as given by Beach, 1985); C 1s at 290.84 eV in CH4 gas (as given by Wang and Chong, 2025); Ru 3d5/2 at 280 eV from the Fermi level in ruthenium (as given by the X-Ray Data Booklet).", "known_errors": "Our lab check was on faces of metals, clean and with atoms or small molecules. r²SCAN missed 19 measured shifts of the substrate's own top atoms by 0.07 eV on average, or 20% of their mean size (RPBE by 0.06 eV and PBEsol by 0.06 eV), and by 0.1 at most, and had the right sign in 15 of the 15 of 0.2 eV or more. It missed 34 binding energies by 0.20 eV on average, or 0.05% (RPBE by 0.26 eV and PBEsol by 0.27 eV), and by 0.7 at most. In a change of those from one species or surface to another it missed by 0.29 eV, or 23% of the changes' mean size. That met our own marks. It had no case like this one, with such a species on this sort of substrate, so these values' errors may be larger. The scale of Al is set in a metallic crystal, and carries over to other materials less well. On such scales r²SCAN's binding energies of gases were off from measurements by -0.1 to +0.1 eV for Sn, -1.2 to -0.3 eV for Ti, -1.1 to -0.3 eV for Cr, +0.3 to +0.4 eV for Fe and +0.2 to +0.9 eV for Co (at most 0.3%), and no other element was tested. A distance between such a line and another element's has that error too, and shifts between like compounds should be surer. On the molecules by which we chose the PAW files, r²SCAN's shifts differed on average from those of all-electron PySCF, whose whole core relaxes, by 0.15 eV for Al (6%; 6 molecules; 0.09 eV in the final-state part alone), 0.09 eV for Cl (3%; 7 molecules; 0.03 eV in the final-state part alone), 0.05 eV for C (1%; 10 molecules; 0.03 eV in the final-state part alone) and 0.34 eV for Ru (5%; 3 molecules; 0.07 eV in the final-state part alone). In tests on Al, Cu or Ru, a line moved by 0.02 eV on average and 0.07 at most with the holes twice as far apart, at the same coverage (6 holes, in PBEsol); by 0.01 eV on average and 0.02 at most with a finer k-mesh (6 holes, in PBEsol); by 0.04 eV on average and 0.14 at most with a cutoff of 600 eV and exact projectors (6 holes, in r²SCAN). At the top of a tall species the holes' distance moved one by 0.11 eV. No thicker slab of a metal was tested. No shift of a surface species from a free molecule was checked against measurements, and such a one also has the error of the face's vacuum level. The lines are for this coverage, and include the field of the species in the other cells. In three PBEsol tests outside metals, a quarter of the coverage moved a line by 0.14 to 0.37 eV, or 14 to 27% of the species' change to the vacuum level. A line also depends on its structure: bonds 0.02 Å shorter moved one molecule's Hf 4f by 0.22 eV.", "substrate": {"about": "Its own lines are of a hole in a supercell of 96 atoms of the bulk crystal, at the slab's calculated lattice. The scales' crystals have lattices of their own, so even a pure metal's line can differ a little from the one that sets its scale.", "binding_energy_eV": {"Ru 3d5/2": {"r²SCAN": 279.99, "RPBE": 280.0, "PBEsol": 279.99}}, "clean_face's_work_function_eV": {"r²SCAN": 5.05, "RPBE": 4.87, "PBEsol": 5.17}, "work_function_with_the_species_in_r²SCAN_eV": 5.01}, "lines": [{"line": "Al 2p3/2", "atom": "Al1", "which_is": "Al in AlMeCl2, bonded to C and 2 Cl, and to 3 Ru of the surface", "atoms_like_it_with_itself": 1, "bond_lengths_ang": {"C": [1.95], "Cl": [2.3, 2.31], "surface Ru": [2.54, 2.85, 2.89]}, "height_over_the_clean_face's_outermost_heavy_atom_ang": 2.2, "binding_energy_eV": {"r²SCAN": 73.06, "RPBE": 73.07, "PBEsol": 73.0}, "shifts": [{"from": "free AlMeCl2's Al bonded to C and 2 Cl", "eV": {"r²SCAN": -3.43, "RPBE": -3.43, "PBEsol": -3.21}, "initial-state_part_in_r²SCAN_eV": -0.49, "final-state_part_in_r²SCAN_eV": -2.94}], "in_r²SCAN": {"bader_charge_without_and_with_the_hole_e": [2.14, 1.58], "species'_gain_of_bader_electrons_with_the_hole": 1.27, "correction_for_the_hole's_images_already_included_eV": -0.02}}, {"line": "Cl 2p3/2", "atom": "Cl2", "which_is": "Cl in AlMeCl2, bonded to Al, and to Ru of the surface", "atoms_like_it_with_itself": 2, "bond_lengths_ang": {"Al": [2.3], "surface Ru": [2.46]}, "height_over_the_clean_face's_outermost_heavy_atom_ang": 2.5, "binding_energy_eV": {"r²SCAN": 198.65, "RPBE": 198.67, "PBEsol": 198.67}, "shifts": [{"from": "free AlMeCl2's Cl bonded to Al", "eV": {"r²SCAN": -2.2, "RPBE": -2.28, "PBEsol": -2.07}, "initial-state_part_in_r²SCAN_eV": 0.86, "final-state_part_in_r²SCAN_eV": -3.06}], "in_r²SCAN": {"bader_charge_without_and_with_the_hole_e": [-0.69, -0.09], "species'_gain_of_bader_electrons_with_the_hole": 0.55, "correction_for_the_hole's_images_already_included_eV": -0.02}}, {"line": "C 1s", "atom": "C3", "which_is": "C in AlMeCl2, bonded to 3 H and Al", "atoms_like_it_with_itself": 1, "bond_lengths_ang": {"H": [1.09, 1.09, 1.09], "Al": [1.95]}, "height_over_the_clean_face's_outermost_heavy_atom_ang": 3.8, "binding_energy_eV": {"r²SCAN": 282.85, "RPBE": 282.97, "PBEsol": 282.94}, "shifts": [{"from": "free AlMeCl2's C bonded to 3 H and Al", "eV": {"r²SCAN": -2.47, "RPBE": -2.51, "PBEsol": -2.36}, "initial-state_part_in_r²SCAN_eV": -0.42, "final-state_part_in_r²SCAN_eV": -2.05}], "in_r²SCAN": {"bader_charge_without_and_with_the_hole_e": [-0.69, -1.36], "species'_gain_of_bader_electrons_with_the_hole": 0.52, "correction_for_the_hole's_images_already_included_eV": -0.17}}, {"line": "Ru 3d5/2", "atom": "Ru4", "which_is": "surface Ru bonded to 9 Ru, and to Cl and Al of the species", "atoms_like_it_with_itself": 2, "bond_lengths_ang": {"Ru": "2.59 to 2.77", "species Cl": [2.46], "species Al": [2.89]}, "height_over_the_clean_face's_outermost_heavy_atom_ang": 0.0, "binding_energy_eV": {"r²SCAN": 279.77, "RPBE": 279.79, "PBEsol": 279.81}, "shifts": [{"from": "the substrate's own line", "eV": {"r²SCAN": -0.22, "RPBE": -0.21, "PBEsol": -0.19}, "initial-state_part_in_r²SCAN_eV": -0.18, "final-state_part_in_r²SCAN_eV": -0.04}], "in_r²SCAN": {"bader_charge_without_and_with_the_hole_e": [0.03, -0.24], "correction_for_the_hole's_images_already_included_eV": 0.0}}, {"line": "Ru 3d5/2", "atom": "Ru5", "which_is": "surface Ru bonded to 9 Ru, and to Al of the species", "atoms_like_it_with_itself": 1, "bond_lengths_ang": {"Ru": "2.58 to 2.77", "species Al": [2.54]}, "height_over_the_clean_face's_outermost_heavy_atom_ang": 0.0, "binding_energy_eV": {"r²SCAN": 279.53, "RPBE": 279.54, "PBEsol": 279.54}, "shifts": [{"from": "the substrate's own line", "eV": {"r²SCAN": -0.47, "RPBE": -0.46, "PBEsol": -0.45}, "initial-state_part_in_r²SCAN_eV": -0.44, "final-state_part_in_r²SCAN_eV": -0.03}], "in_r²SCAN": {"bader_charge_without_and_with_the_hole_e": [-0.55, -0.76], "correction_for_the_hole's_images_already_included_eV": 0.0}}], "agreement_of_the_functionals": {"shifts_whose_sign_they_agree_on": 5, "shifts_whose_sign_they_disagree_on": 0, "their_mean_span": "0.13 eV, or 7% of the shifts' mean size"}, "clean_face's_top_atoms'_binding_energies_in_r²SCAN_eV": ["Ru bonded to 9 Ru, 0.0 Å deep: 279.65", "Ru bonded to 12 Ru, 2.0 Å deep: 280.16"], "structure": {"about": "In Å, with z along the outward normal. The atoms with lines are numbered, and the rest of the species and the slab's nearest atoms follow.", "cell_ang": [[10.788, 0.0, 0.0], [-5.394, 9.343, 0.0], [0.0, 0.0, 22.0]], "atoms": ["Al1 0.00 0.00 0.00", "Cl2 0.42 2.25 0.22", "C3 -0.95 -0.59 1.59", "Ru4 0.33 1.83 -2.21", "Ru5 -1.06 -0.57 -2.24", "H -1.04 -1.68 1.61", "H -1.96 -0.17 1.61", "H -0.43 -0.27 2.50", "Cl 2.19 -0.71 0.20", "Ru 1.71 -0.57 -2.21", "Ru -1.01 -2.11 -4.32", "Ru 0.33 0.23 -4.28", "Ru -1.02 2.57 -4.30", "Ru -2.36 0.24 -4.32", "Ru 1.69 2.57 -4.30", "Ru -2.36 -2.86 -2.25", "Ru -3.70 -0.54 -2.25", "Ru -1.04 4.14 -2.26", "Ru 1.71 4.15 -2.25", "Ru 0.31 -2.90 -2.25", "Ru -2.39 1.79 -2.25", "Ru 3.07 1.82 -2.25", "Ru -6.38 -0.53 -2.25", "Ru -2.36 6.44 -2.26"]}, "run_times": ["the ground state of a slab in VASP, in PBEsol and then RPBE and then r²SCAN (71 atoms): 1,428 s on 16 vCPUs (AMD EPYC).", "a core hole of a slab in VASP, in PBEsol and then RPBE and then r²SCAN, 5 runs (71 atoms): 1,095 to 2,419 s each on 16 vCPUs (AMD EPYC)."]}